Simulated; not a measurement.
{"property": "segregation of a dopant, solute or vacancy to a planar fault", "host": "Rh", "host_structure": "fcc", "fault": "coherent twin boundary on (1 1 1)", "guest": "Cu on a site of Rh", "series": ["Guests on sites of Rh at the coherent twin boundary on (1 1 1) in fcc Rh"], "definition": "A segregation energy is that of the cell with the guest at a site, less that with it at the reference, 8.8 Å from the fault's middle. A negative one means that the fault binds the guest.", "method": "r²SCAN, with plane waves and PAW, in a fixed periodic cell of 192 sites, in which the faults lie 18 Å apart and the guest 9.3 Å from its images. The learned potential PET-MAD, which knows no charge, relaxed 15 starts, with the guest or its neighbours pushed off each site. r²SCAN relaxed every atom, from each ideal site, keeping each start's symmetry. The plane waves faded out smoothly about a cutoff of 450 eV, with Gaussian smearing of 0.2 eV, and energies are taken to zero width. It was relaxed on 4×4×1 k-points, and its energy is on 7×7×2. The DFT code's search for lower electronic states ran on each final structure, on the coarser mesh, and included magnetic ones. PBEsol and RPBE repeated the main sites as single points on r²SCAN's structures, at 360 and 360 eV. The structures were scaled by 0.995 for PBEsol and 1.014 for RPBE, which brings the pure host to that functional's own volume. There is no spin–orbit coupling, and no vibration or temperature. Neighbours are listed out to 3.28 Å, or to 1.22 times the nearest one's distance if that is more.", "known_errors": "No segregation energy has been checked directly. The changes that they imply in an intrinsic fault's energy missed their check against four measured alloys of Cu and Ag, with 5 to 10% of solute: all fell, as measured, but the median error was 75% (8 mJ/m²), and the three of Cu fell too far. Wider or longer cells, or denser k-meshes, moved the energies of ten substitutional solutes in nonmagnetic elemental metals by 0.005 eV (5%) on average, and at most by 0.02. Larger cells weren't tried in compounds. A search with three times the starts and no symmetry changed one of 13 cases drawn at random, none of them an interstitial, by over 0.01 eV. That was Ni in TiN, by 0.06, which can leave its site in several directions. A metal's expansion is an estimate, corrected by the finer mesh's stress and a guessed stiffness, and can differ by 0.05 Å from its relaxed structure's.", "segregation_energy_on_the_site_nearest_the_fault's_middle_eV": {"r2SCAN": -0.076, "PBEsol": -0.082, "RPBE": -0.071}, "agreement": "The methods agree on the sign. They span 0.011, or 14% of their mean size.", "sites": [{"height_ang": 0.0, "segregation_energy_eV": {"r2SCAN": -0.076, "PBEsol": -0.082, "RPBE": -0.071}, "r2SCAN": {"without_the_guest": {"stacking": "hexagonal", "neighbours_ang": "6 Rh at 2.688, 6 Rh at 2.693", "bader_charge_e": -0.01}, "neighbours_ang": "12 Rh at 2.683", "move_off_the_site_ang": 0.0, "bader_charge_e": 0.23, "segregation_on_the_coarser_mesh_eV": -0.081}}, {"height_ang": -2.2, "segregation_energy_eV": {"r2SCAN": -0.043, "PBEsol": -0.034, "RPBE": -0.032}, "r2SCAN": {"without_the_guest": {"stacking": "cubic", "neighbours_ang": "3 Rh at 2.682, 6 Rh at 2.688, 3 Rh at 2.693", "bader_charge_e": 0.01}, "neighbours_ang": "9 Rh at 2.675, 3 Rh at 2.688", "move_off_the_site_ang": 0.01, "bader_charge_e": 0.25, "segregation_on_the_coarser_mesh_eV": -0.054}}, {"height_ang": -4.39, "segregation_energy_eV": {"r2SCAN": 0.025}, "r2SCAN": {"without_the_guest": {"stacking": "cubic", "neighbours_ang": "3 Rh at 2.682, 9 Rh at 2.688", "bader_charge_e": 0.0}, "neighbours_ang": "12 Rh at 2.679", "move_off_the_site_ang": 0.01, "bader_charge_e": 0.24, "segregation_on_the_coarser_mesh_eV": 0.023}}, {"height_ang": -6.58, "segregation_energy_eV": {"r2SCAN": 0.007}, "r2SCAN": {"without_the_guest": {"stacking": "cubic", "neighbours_ang": "12 Rh at 2.688", "bader_charge_e": 0.0}, "neighbours_ang": "6 Rh at 2.678, 6 Rh at 2.684", "move_off_the_site_ang": 0.0, "bader_charge_e": 0.24, "segregation_on_the_coarser_mesh_eV": 0.001}}, {"height_ang": -8.78, "role": "the reference", "stands_at_eV": 0.0, "r2SCAN": {"without_the_guest": {"stacking": "cubic", "neighbours_ang": "12 Rh at 2.688", "bader_charge_e": 0.0}, "neighbours_ang": "6 Rh at 2.678, 6 Rh at 2.684", "move_off_the_site_ang": 0.0, "bader_charge_e": 0.24}}], "change_in_the_fault's_energy_for_each_percent_of_those_sites_mJ_per_m2": {"about": "It's an estimate for dilute guests spread at random, with no segregation. One part sums the energies on the 5 atomic planes of Rh nearest the fault, and is uncertain by about 0.9, from the reference alone. The other is from the fault's own stress, as each per cent changes the lattice by −0.038%, taken as alike along all axes.", "r2SCAN": -2.6, "its_parts": {"from_the_sites": -2.9, "from_the_lattice": 0.3}}, "relaxation_volume_at_the_reference_from_the_cell's_pressure_r2SCAN_ang3": -1.6, "clean_fault_r2SCAN": {"energy_mJ_per_m2": 118, "expansion_along_the_normal_ang": 0.0, "volume_for_each_site_ang3": 13.73}, "perfect_crystal_r2SCAN": {"space_group": "Fm-3m (225)", "unstrained_cell_to_which_the_indices_refer": {"a_ang": 3.801, "b_ang": 3.801, "c_ang": 3.801, "alpha": 90.0, "beta": 90.0, "gamma": 90.0}, "bulk_modulus_at_fixed_shape_and_sites_GPa": 281}, "structures_r2SCAN": {"about": "The atoms are those nearest the guest, in Å from it, with z along the fault's normal.", "cell_ang": [[8.063, -4.655, 0.0], [0.0, 9.311, 0.0], [0.0, 0.0, 35.118]], "at_a_height_of_0.0_ang": ["Cu 0.000 0.000 0.000", "Rh 1.336 2.324 0.000", "Rh 2.681 -0.005 0.000", "Rh -1.344 -2.319 0.000", "Rh 1.344 -2.319 0.000", "Rh -2.681 -0.005 0.000", "Rh -1.336 2.324 0.000", "Rh -1.340 0.774 -2.193", "Rh -1.340 0.774 2.193", "Rh 0.000 -1.548 -2.193", "Rh 0.000 -1.548 2.193", "Rh 1.340 0.774 -2.193", "Rh 1.340 0.774 2.193", "Rh -2.681 -1.548 -2.194", "Rh -2.681 -1.548 2.194", "Rh 2.681 -1.548 -2.194", "Rh 2.681 -1.548 2.194", "Rh 0.000 3.096 -2.194", "Rh 0.000 3.096 2.194", "Rh -1.343 -0.775 -4.383", "Rh -1.343 -0.775 4.383", "Rh 0.000 1.551 -4.383", "Rh 0.000 1.551 4.383", "Rh 1.343 -0.775 -4.383", "Rh 1.343 -0.775 4.383", "Rh -4.031 -2.327 0.000", "Rh 0.000 4.654 0.000", "Rh 4.031 -2.327 0.000", "Rh 4.030 0.778 -2.196", "Rh 4.030 0.778 2.196"], "at_the_reference": ["Cu 0.000 0.000 0.000", "Rh 1.339 2.319 0.000", "Rh 2.678 0.000 0.000", "Rh -1.339 -2.319 0.000", "Rh 1.339 -2.319 0.000", "Rh -2.678 0.000 0.000", "Rh -1.339 2.319 0.000", "Rh 1.341 0.774 -2.192", "Rh -1.341 -0.774 2.192", "Rh 1.341 -0.774 2.192", "Rh 0.000 -1.549 -2.192", "Rh 0.000 1.549 2.192", "Rh -1.341 0.774 -2.192", "Rh 2.682 1.548 2.188", "Rh -2.682 -1.548 -2.188", "Rh 0.000 -3.097 2.188", "Rh 2.682 -1.548 -2.188", "Rh -2.682 1.548 2.188", "Rh 0.000 3.097 -2.188", "Rh 1.343 0.775 4.389", "Rh -4.032 -0.779 2.192", "Rh 2.691 3.102 -2.192", "Rh -2.691 -3.102 2.192", "Rh 4.032 0.779 -2.192", "Rh 4.032 2.328 0.000", "Rh -1.343 -0.775 -4.389", "Rh -1.341 -3.881 -2.192", "Rh 0.000 -1.550 4.389", "Rh 1.343 -0.775 -4.389", "Rh 0.000 4.655 0.000"]}, "run_times": ["r²SCAN relaxation of the perfect crystal, in the DFT code (1 atoms): 13 s on 8 vCPUs (AMD EPYC).", "r²SCAN relaxation of a fault, with single points of it and of the perfect crystal, in the DFT code (16 atoms): 461 s on 16 vCPUs (AMD EPYC).", "a search of a guest's sites and forms on the learned potential PET-MAD (192 atoms): 64 s on 16 vCPUs (Intel Xeon).", "r²SCAN runs of the wide cell without a guest, in the DFT code, 2 runs (192 atoms): 282 to 958 s each on 16 vCPUs (AMD EPYC, Intel Xeon).", "r²SCAN relaxation and single point of a guest at one site, in the DFT code, 5 runs (192 atoms): 2,293 to 3,758 s each on 32 vCPUs (Intel Xeon).", "PBEsol search for the perfect crystal's volume, in the DFT code (1 atoms): 7 s on 8 vCPUs (AMD EPYC).", "PBEsol single points on r²SCAN's structures, in the DFT code, 3 runs (192 atoms): 1,276 to 4,216 s each on 16 vCPUs (AMD EPYC 9755, Intel Xeon Platinum 8488C).", "RPBE search for the perfect crystal's volume, in the DFT code (1 atoms): 8 s on 8 vCPUs (AMD EPYC).", "RPBE single points on r²SCAN's structures, in the DFT code, 3 runs (192 atoms): 1,126 to 2,299 s each on 16 vCPUs (Intel Xeon 6975P-C)."]}